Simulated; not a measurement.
{"material": "Yb₃Si₅ on N-terminated diamond(110)", "family": "contacts to diamond", "design": {"semiconductor": "diamond", "face": "(110)", "contact": "Yb3Si5", "termination": "N"}, "name": "Yb₃Si₅ on N-terminated diamond(110)", "semiconductor": "diamond", "semiconductor_face": "(110)", "contact": "Yb3Si5", "contact_structure": "AlB₂ type with ordered vacancies", "contact_space_group": "P-62m", "spin": "none, so any magnetic order is left out", "terminating_element": "N", "segregated_element": null, "method": "Periodic cells of alternating semiconductor and contact, each with two interfaces and its own orientation of the contact, which takes the strain. The learned potential PET-MAD chose each cell's endings and arrangement. Our DFT code then relaxed all but the semiconductor's middle in r²SCAN (PAW, 480 eV). A barrier joins r²SCAN's Fermi level to the bulk's HSE06 band edges through the electrostatic potential in that middle, with spin–orbit coupling in the valence edge. It and the interface energy are means of the cell's two interfaces. The interface energy is against the bulk semiconductor and the strained contact, whose strain energy is r²SCAN's, at the chemical potentials given, which are in the middle of any range that is left free, and against the pure element for any added atoms. What any stress in that crystal adds to their difference is taken out. The comparison with measurements doesn't test that strain energy. The interface energy with no reservoir has each cell at the potentials that favour it least, of those that the two crystals allow. A relaxation has settled once its forces are under 0.12 eV/Å and the next step promises under 0.03 eV, or once they are under 0.35 eV/Å and two steps have gained under 0.03 eV.", "check_against_measurements": {"summary": "This method failed its comparison with measurements on such contacts. Against published hole barriers of 38 contacts on bare or terminated diamond, it was 0.62 eV off (root mean square), and 0.31 eV too high on average. The difference between two contacts or terminations was 0.66 eV off, which ties with the 0.67 eV of predicting none. Compounds and interface energies are unchecked. That comparison came before terminated faces were made to keep their order, and a rerun of most of those cases was no better. The calculated gap is 5.30 eV, against a measured 5.47 (as quoted by Baumann and Nemanich, Journal of Applied Physics 83, 2072, 1998). So these values are this method's, and aren't known to be a real contact's.", "properties": {}}, "notes": ["with one cell, the barrier is that of the arrangement found, and another search could give a different one", "every interface is clean and at 0 K; the search lets the outer 3 to 4 Å of each crystal mix, which for a reactive metal can take up most or all of the contact, as that may be only 11 Å thick", "the search is short and can miss the lowest arrangement, and the barriers have no image lowering or band bending", "the k-mesh is shifted to leave out the zone's centre, so states at a band's very edge aren't sampled; a negative barrier means that the Fermi level lies in the band, and its size is rough", "VASP supplied the band edges' small steps from the k-mesh to the true extrema, and the spin–orbit shift", "each face has one terminating atom for each of its outer atoms, and the search favoured arrangements that keep that layer on it under the contact"], "caution": "Some of these results are doubtful; see the notes after them.", "electron_barrier_eV": 1.83, "hole_barrier_eV": 3.46, "hse06_band_gap_eV": 5.3, "interface_energy_J_per_m2": 4.54, "interface_energy_with_no_reservoir_J_per_m2": 4.82, "values_are": "means over the cells", "cells_without_a_result": 0, "barrier_standard_error_eV": 0.17, "barrier_standard_error_is": "from the 0.17 eV by which such a contact's cells usually scatter", "chemical_potentials_against_the_elements_eV": {"C": 0.0, "Yb": -0.79, "Si": -0.47}, "cells": [{"contact_face": "(11-20)", "contact_strains_percent": [6.9, 5.9], "area_angstrom2": 53.8, "formula": "C168N24Si21Yb15", "electron_barrier_eV": 1.83, "hole_barrier_eV": 3.46, "interface_energy_J_per_m2": 4.54, "k_mesh": [6, 2, 1], "largest_force_eV_per_angstrom": 0.355, "relaxation_settled": false, "thickest_mixed_layer_angstrom": 0.0, "contact_atoms": 36, "contact_atoms_over_3.6_angstrom_from_the_semiconductors": 32, "structure_from_the_learned_potential": {"lattice_angstrom": [[2.518, 3.561, 0.0], [-10.071, 7.121, 0.0], [-2.893, 3.063, 36.862]], "species": ["Si", "Si", "Si", "Si", "Si", "Si", "Yb", "Yb", "Yb", "N", "N", "N", "N", "N", "N", "N", "N", "N", "N", "N", "N", "C", "C", "C", "C", "C", "C", "C", "C", "C", "C", "C", "C", "C", "C", "C", "C", "C", "C", "C", "C", "C", "C", "C", "C", "C", "C", "C", "C", "C", "C", "C", "C", "C", "C", "C", "C", "C", "C", "C", "C", "C", "C", "C", "C", "C", "C", "C", "C", "C", "C", "C", "C", "C", "C", "C", "C", "C", "C", "C", "C", "C", "C", "C", "C", "C", "C", "C", "C", "C", "C", "C", "C", "C", "C", "C", "C", "C", "C", "C", "C", "C", "C", "C", "C", "C", "C", "C", "C", "C", "C", "C", "C", "C", "C", "C", "C", "C", "C", "C", "C", "C", "C", "C", "C", "C", "C", "C", "C", "C", "C", "C", "C", "C", "C", "C", "C", "C", "C", "C", "C", "C", "C", "C", "C", "C", "C", "C", "C", "C", "C", "C", "C", "C", "C", "C", "C", "C", "C", "C", "C", "C", "C", "C", "C", "C", "C", "C", "C", "C", "C", "C", "C", "C", "C", "C", "C", "C", "C", "C", "C", "C", "C", "C", "C", "C", "C", "C", "C", "N", "N", "N", "N", "N", "N", "N", "N", "N", "N", "N", "N", "Yb", "Yb", "Yb", "Si", "Si", "Si", "Si", "Si", "Yb", "Yb", "Yb", "Si", "Si", "Si", "Si", "Si", "Yb", "Yb", "Yb", "Si", "Si", "Si", "Si", "Si", "Yb", "Yb", "Yb"], "cartesian_positions_angstrom": [[-6.791, 5.979, -15.368], [-0.104, 1.156, -15.169], [-3.439, 3.59, -15.128], [-8.457, 7.122, -13.997], [-5.141, 4.818, -13.981], [-1.754, 2.363, -13.881], [-5.517, 7.805, -12.858], [1.286, 2.805, -12.763], [-2.321, 5.471, -12.732], [-6.71, 8.155, -10.784], [-4.666, 3.443, -10.745], [-4.041, 8.07, -10.756], [-4.737, 7.006, -10.749], [-7.728, 7.207, -10.672], [-3.608, 4.367, -10.646], [-8.977, 8.043, -10.613], [-2.364, 3.521, -10.585], [-1.177, 4.428, -10.569], [0.021, 3.565, -10.566], [2.407, 3.593, -10.563], [-1.286, 0.92, -10.56], [-6.335, 5.341, -9.551], [-4.985, 6.208, -9.543], [-7.634, 6.255, -9.51], [-6.406, 8.906, -9.52], [-2.406, 6.231, -9.481], [-3.694, 5.316, -9.476], [-7.62, 9.808, -9.39], [1.198, 1.787, -9.393], [-1.197, 5.322, -9.379], [-2.465, 2.664, -9.377], [-0.008, 2.675, -9.372], [-1.255, 1.784, -9.361], [-6.292, 4.456, -8.256], [-5.036, 7.113, -8.266], [-6.32, 7.999, -8.254], [-5.004, 3.574, -8.227], [-7.581, 7.108, -8.212], [-3.74, 4.46, -8.188], [-8.833, 8.007, -8.158], [2.498, 3.556, -8.139], [-1.234, 4.45, -8.13], [-2.493, 3.56, -8.139], [-1.255, 0.893, -8.119], [0.006, 3.558, -8.124], [-6.297, 5.344, -6.971], [-5.034, 6.232, -6.978], [-6.295, 8.888, -6.955], [-7.559, 6.223, -6.953], [-3.766, 5.356, -6.943], [-2.507, 6.244, -6.936], [-7.556, 9.777, -6.903], [-8.815, 8.89, -6.896], [-1.251, 5.349, -6.898], [-2.511, 2.674, -6.884], [0.005, 2.665, -6.881], [-1.257, 1.782, -6.875], [-5.032, 7.116, -5.699], [-6.292, 8.0, -5.69], [-6.293, 4.454, -5.696], [-5.032, 3.574, -5.677], [-7.554, 7.111, -5.676], [-3.773, 4.465, -5.67], [-2.517, 3.57, -5.646], [-7.549, 10.673, -5.646], [-8.81, 8.002, -5.652], [0.001, 3.561, -5.638], [1.26, 4.446, -5.636], [-1.258, 4.455, -5.647], [-5.034, 6.234, -4.419], [-7.55, 6.227, -4.414], [-6.293, 5.34, -4.42], [-3.776, 5.348, -4.408], [-6.288, 8.892, -4.414], [-2.517, 6.237, -4.41], [-7.545, 9.783, -4.398], [-2.521, 2.671, -4.394], [-1.258, 1.781, -4.39], [-1.262, 5.342, -4.399], [1.263, 1.777, -4.397], [0.001, 2.668, -4.391], [-7.553, 7.121, -3.147], [-6.294, 8.011, -3.147], [-2.518, 7.121, -3.147], [-3.777, 4.451, -3.147], [-5.036, 7.121, -3.147], [-3.777, 8.011, -3.147], [-2.518, 3.561, -3.147], [-1.259, 4.451, -3.147], [-7.553, 10.682, -3.147], [-8.812, 8.011, -3.147], [0.0, 3.561, -3.147], [-1.259, 0.89, -3.147], [-6.294, 8.902, -1.888], [-7.553, 6.231, -1.888], [-3.777, 5.341, -1.888], [-2.518, 6.231, -1.888], [-6.294, 5.341, -1.888], [-5.036, 6.231, -1.888], [-1.259, 5.341, -1.888], [-2.518, 2.67, -1.888], [-8.812, 8.902, -1.888], [-7.553, 9.792, -1.888], [-1.259, 1.78, -1.888], [0.0, 2.67, -1.888], [-7.553, 7.121, -0.629], [-6.294, 8.011, -0.629], [-2.518, 7.121, -0.629], [-3.777, 4.451, -0.629], [-5.036, 7.121, -0.629], [-3.777, 8.011, -0.629], [-2.518, 3.561, -0.629], [-1.259, 4.451, -0.629], [-7.553, 10.682, -0.629], [-8.812, 8.011, -0.629], [0.0, 3.561, -0.629], [1.259, 4.451, -0.629], [-6.294, 8.902, 0.629], [-7.553, 6.231, 0.629], [-3.777, 5.341, 0.629], [-2.518, 6.231, 0.629], [-6.294, 5.341, 0.629], [-5.036, 6.231, 0.629], [-1.259, 5.341, 0.629], [-2.518, 2.67, 0.629], [-8.812, 8.902, 0.629], [-7.553, 9.792, 0.629], [-1.259, 1.78, 0.629], [0.0, 2.67, 0.629], [-7.553, 7.121, 1.888], [-6.294, 8.011, 1.888], [-2.518, 7.121, 1.888], [-3.777, 4.451, 1.888], [-5.036, 7.121, 1.888], [-3.777, 8.011, 1.888], [-2.518, 3.561, 1.888], [-1.259, 4.451, 1.888], [-7.553, 10.682, 1.888], [-8.812, 8.011, 1.888], [0.0, 3.561, 1.888], [1.259, 4.451, 1.888], [-6.294, 8.902, 3.147], [-7.553, 6.231, 3.147], [-3.777, 5.341, 3.147], [-2.518, 6.231, 3.147], [-6.294, 5.341, 3.147], [-5.036, 6.231, 3.147], [-1.259, 5.341, 3.147], [-2.518, 2.67, 3.147], [-8.812, 8.902, 3.147], [-7.553, 9.792, 3.147], [-1.259, 1.78, 3.147], [0.0, 2.67, 3.147], [-8.806, 8.02, 4.385], [-6.294, 8.009, 4.376], [-7.554, 7.126, 4.377], [-5.038, 7.122, 4.38], [-3.777, 8.0, 4.386], [0.004, 0.014, 4.39], [-1.261, 0.902, 4.425], [-0.0, 3.57, 4.424], [-3.781, 4.438, 4.419], [-2.519, 7.108, 4.42], [-1.262, 4.452, 4.431], [-2.518, 3.56, 4.43], [-7.556, 6.235, 5.614], [-6.29, 8.9, 5.618], [-7.527, 9.798, 5.629], [-6.316, 5.345, 5.616], [-8.789, 8.912, 5.64], [-5.053, 6.23, 5.632], [0.031, 2.686, 5.688], [-3.805, 5.323, 5.677], [-1.233, 1.8, 5.721], [-2.542, 6.215, 5.718], [-1.25, 5.334, 5.726], [-2.514, 2.692, 5.738], [-6.304, 8.015, 6.86], [-7.549, 7.125, 6.856], [-8.756, 8.013, 6.876], [-5.095, 7.133, 6.865], [-3.838, 8.029, 6.858], [-10.009, 7.114, 6.876], [0.087, 3.544, 6.984], [-1.148, 0.9, 6.987], [-3.867, 4.474, 6.976], [-2.63, 7.124, 6.979], [-2.559, 3.585, 7.034], [-1.202, 4.444, 7.025], [-7.573, 6.244, 8.038], [-6.388, 5.366, 8.038], [-6.273, 8.9, 8.05], [-7.457, 9.767, 8.049], [-8.65, 8.869, 8.081], [-5.196, 6.266, 8.083], [0.166, 2.593, 8.16], [-3.956, 5.424, 8.136], [-0.966, 5.247, 8.231], [-2.933, 6.363, 8.23], [-2.785, 2.755, 8.239], [-0.885, 1.674, 8.26], [1.676, 3.626, 10.22], [-5.028, 8.3, 10.274], [-1.772, 6.242, 10.284], [-7.983, 7.766, 11.339], [-4.716, 5.514, 11.485], [0.376, 1.885, 12.477], [-2.922, 4.31, 12.493], [-6.4, 6.641, 12.684], [-0.051, 4.888, 13.608], [-6.77, 9.593, 13.669], [-3.384, 7.231, 13.759], [0.398, 1.878, 14.864], [-3.029, 4.305, 14.875], [-6.266, 6.594, 15.0], [-7.997, 7.801, 16.022], [-1.306, 3.108, 15.952], [-1.714, 6.048, 17.107], [-5.083, 8.421, 17.173], [1.638, 3.67, 17.244], [-4.658, 5.457, 18.114], [-8.058, 7.868, 18.384], [-1.262, 3.047, 18.321], [-3.011, 4.302, 19.364], [-6.293, 6.603, 19.399], [-6.76, 9.633, 20.613], [-0.024, 4.843, 20.573], [-3.403, 7.222, 20.623]]}, "structure_relaxed_in_r2scan": {"lattice_angstrom": [[2.518, 3.561, 0.0], [-10.071, 7.121, 0.0], [-2.865, 3.085, 36.332]], "species": ["Si", "Si", "Si", "Si", "Si", "Si", "Yb", "Yb", "Yb", "N", "N", "N", "N", "N", "N", "N", "N", "N", "N", "N", "N", "C", "C", "C", "C", "C", "C", "C", "C", "C", "C", "C", "C", "C", "C", "C", "C", "C", "C", "C", "C", "C", "C", "C", "C", "C", "C", "C", "C", "C", "C", "C", "C", "C", "C", "C", "C", "C", "C", "C", "C", "C", "C", "C", "C", "C", "C", "C", "C", "C", "C", "C", "C", "C", "C", "C", "C", "C", "C", "C", "C", "C", "C", "C", "C", "C", "C", "C", "C", "C", "C", "C", "C", "C", "C", "C", "C", "C", "C", "C", "C", "C", "C", "C", "C", "C", "C", "C", "C", "C", "C", "C", "C", "C", "C", "C", "C", "C", "C", "C", "C", "C", "C", "C", "C", "C", "C", "C", "C", "C", "C", "C", "C", "C", "C", "C", "C", "C", "C", "C", "C", "C", "C", "C", "C", "C", "C", "C", "C", "C", "C", "C", "C", "C", "C", "C", "C", "C", "C", "C", "C", "C", "C", "C", "C", "C", "C", "C", "C", "C", "C", "C", "C", "C", "C", "C", "C", "C", "C", "C", "C", "C", "C", "C", "C", "C", "C", "C", "C", "N", "N", "N", "N", "N", "N", "N", "N", "N", "N", "N", "N", "Yb", "Yb", "Yb", "Si", "Si", "Si", "Si", "Si", "Yb", "Yb", "Yb", "Si", "Si", "Si", "Si", "Si", "Yb", "Yb", "Yb", "Si", "Si", "Si", "Si", "Si", "Yb", "Yb", "Yb"], "cartesian_positions_angstrom": [[-6.8, 5.915, -15.414], [-0.139, 1.116, -15.019], [-3.416, 3.573, -14.96], [-8.459, 7.043, -13.928], [-5.178, 4.805, -13.91], [-1.768, 2.316, -13.764], [-5.561, 7.73, -12.834], [1.263, 2.745, -12.81], [-2.287, 5.484, -12.729], [-6.714, 8.168, -10.793], [-4.64, 3.414, -10.779], [-4.069, 8.1, -10.784], [-4.732, 7.008, -10.788], [-7.708, 7.221, -10.692], [-3.607, 4.345, -10.69], [-8.999, 8.055, -10.63], [-2.346, 3.52, -10.58], [-1.178, 4.414, -10.581], [0.035, 3.571, -10.579], [2.397, 3.602, -10.588], [-1.294, 0.908, -10.545], [-6.346, 5.35, -9.582], [-4.975, 6.209, -9.582], [-7.631, 6.274, -9.527], [-6.41, 8.912, -9.536], [-2.398, 6.225, -9.512], [-3.697, 5.301, -9.514], [-7.618, 9.822, -9.4], [1.196, 1.783, -9.394], [-1.192, 5.313, -9.386], [-2.46, 2.673, -9.376], [-0.007, 2.684, -9.368], [-1.258, 1.779, -9.353], [-6.29, 4.459, -8.273], [-5.028, 7.112, -8.277], [-6.313, 8.005, -8.255], [-5.005, 3.569, -8.241], [-7.578, 7.11, -8.214], [-3.743, 4.463, -8.206], [-8.832, 8.007, -8.15], [2.492, 3.561, -8.132], [-1.229, 4.452, -8.126], [-2.494, 3.565, -8.137], [-1.258, 0.898, -8.102], [0.006, 3.558, -8.109], [-6.288, 5.343, -6.982], [-5.029, 6.239, -6.978], [-6.299, 8.887, -6.952], [-7.557, 6.218, -6.956], [-3.766, 5.355, -6.953], [-2.504, 6.243, -6.944], [-7.558, 9.78, -6.902], [-8.815, 8.891, -6.889], [-1.243, 5.351, -6.893], [-2.506, 2.681, -6.883], [0.007, 2.667, -6.871], [-1.255, 1.786, -6.864], [-5.031, 7.124, -5.697], [-6.292, 8.001, -5.685], [-6.29, 4.457, -5.699], [-5.033, 3.574, -5.684], [-7.551, 7.109, -5.68], [-3.774, 4.464, -5.677], [-2.516, 3.574, -5.647], [-7.548, 10.669, -5.643], [-8.809, 7.998, -5.65], [0.006, 3.565, -5.634], [1.267, 4.447, -5.63], [-1.256, 4.459, -5.637], [-5.032, 6.234, -4.422], [-7.55, 6.226, -4.416], [-6.291, 5.343, -4.421], [-3.778, 5.345, -4.414], [-6.293, 8.898, -4.414], [-2.522, 6.239, -4.413], [-7.553, 9.783, -4.397], [-2.517, 2.677, -4.396], [-1.256, 1.784, -4.389], [-1.261, 5.354, -4.394], [1.261, 1.775, -4.398], [0.002, 2.669, -4.392], [-7.553, 7.121, -3.147], [-6.294, 8.011, -3.147], [-2.518, 7.121, -3.147], [-3.777, 4.451, -3.147], [-5.036, 7.121, -3.147], [-3.777, 8.011, -3.147], [-2.518, 3.561, -3.147], [-1.259, 4.451, -3.147], [-7.553, 10.682, -3.147], [-8.812, 8.011, -3.147], [0.0, 3.561, -3.147], [-1.259, 0.89, -3.147], [-6.294, 8.902, -1.888], [-7.553, 6.231, -1.888], [-3.777, 5.341, -1.888], [-2.518, 6.231, -1.888], [-6.294, 5.341, -1.888], [-5.036, 6.231, -1.888], [-1.259, 5.341, -1.888], [-2.518, 2.67, -1.888], [-8.812, 8.902, -1.888], [-7.553, 9.792, -1.888], [-1.259, 1.78, -1.888], [0.0, 2.67, -1.888], [-7.553, 7.121, -0.629], [-6.294, 8.011, -0.629], [-2.518, 7.121, -0.629], [-3.777, 4.451, -0.629], [-5.036, 7.121, -0.629], [-3.777, 8.011, -0.629], [-2.518, 3.561, -0.629], [-1.259, 4.451, -0.629], [-7.553, 10.682, -0.629], [-8.812, 8.011, -0.629], [0.0, 3.561, -0.629], [1.259, 4.451, -0.629], [-6.294, 8.902, 0.629], [-7.553, 6.231, 0.629], [-3.777, 5.341, 0.629], [-2.518, 6.231, 0.629], [-6.294, 5.341, 0.629], [-5.036, 6.231, 0.629], [-1.259, 5.341, 0.629], [-2.518, 2.67, 0.629], [-8.812, 8.902, 0.629], [-7.553, 9.792, 0.629], [-1.259, 1.78, 0.629], [0.0, 2.67, 0.629], [-7.553, 7.121, 1.888], [-6.294, 8.011, 1.888], [-2.518, 7.121, 1.888], [-3.777, 4.451, 1.888], [-5.036, 7.121, 1.888], [-3.777, 8.011, 1.888], [-2.518, 3.561, 1.888], [-1.259, 4.451, 1.888], [-7.553, 10.682, 1.888], [-8.812, 8.011, 1.888], [0.0, 3.561, 1.888], [1.259, 4.451, 1.888], [-6.294, 8.902, 3.147], [-7.553, 6.231, 3.147], [-3.777, 5.341, 3.147], [-2.518, 6.231, 3.147], [-6.294, 5.341, 3.147], [-5.036, 6.231, 3.147], [-1.259, 5.341, 3.147], [-2.518, 2.67, 3.147], [-8.812, 8.902, 3.147], [-7.553, 9.792, 3.147], [-1.259, 1.78, 3.147], [0.0, 2.67, 3.147], [-8.81, 8.013, 4.379], [-6.29, 8.006, 4.377], [-7.554, 7.125, 4.377], [-5.036, 7.116, 4.386], [-3.778, 8.005, 4.394], [-0.002, 0.011, 4.393], [-1.262, 0.905, 4.43], [0.0, 3.566, 4.433], [-3.78, 4.448, 4.431], [-2.517, 7.109, 4.421], [-1.264, 4.45, 4.446], [-2.522, 3.556, 4.447], [-7.553, 6.237, 5.611], [-6.294, 8.902, 5.609], [-7.533, 9.789, 5.62], [-6.317, 5.343, 5.626], [-8.793, 8.899, 5.63], [-5.056, 6.232, 5.639], [0.026, 2.672, 5.692], [-3.802, 5.338, 5.688], [-1.242, 1.789, 5.735], [-2.537, 6.227, 5.722], [-1.257, 5.33, 5.749], [-2.524, 2.679, 5.752], [-6.297, 8.021, 6.858], [-7.547, 7.12, 6.857], [-8.754, 8.01, 6.871], [-5.097, 7.121, 6.885], [-3.846, 8.043, 6.885], [-10.004, 7.093, 6.876], [0.077, 3.516, 7.001], [-1.142, 0.879, 7.008], [-3.856, 4.495, 6.993], [-2.635, 7.139, 6.991], [-2.583, 3.569, 7.072], [-1.203, 4.423, 7.07], [-7.585, 6.245, 8.046], [-6.407, 5.385, 8.071], [-6.251, 8.903, 8.068], [-7.46, 9.751, 8.067], [-8.632, 8.854, 8.075], [-5.212, 6.265, 8.109], [0.167, 2.558, 8.184], [-3.933, 5.449, 8.151], [-0.965, 5.218, 8.283], [-2.934, 6.396, 8.231], [-2.82, 2.772, 8.288], [-0.85, 1.612, 8.289], [1.754, 3.634, 10.226], [-5.046, 8.286, 10.369], [-1.85, 6.197, 10.225], [-7.984, 7.756, 11.316], [-4.722, 5.464, 11.394], [0.36, 1.914, 12.369], [-2.901, 4.242, 12.367], [-6.379, 6.608, 12.636], [-0.064, 4.882, 13.6], [-6.75, 9.574, 13.624], [-3.381, 7.2, 13.599], [0.391, 1.862, 14.721], [-3.072, 4.326, 14.746], [-6.193, 6.53, 14.959], [-7.982, 7.786, 15.868], [-1.318, 3.099, 15.782], [-1.628, 5.98, 16.899], [-5.176, 8.479, 16.995], [1.634, 3.665, 16.959], [-4.659, 5.446, 17.68], [-8.137, 7.923, 18.217], [-1.182, 2.976, 18.145], [-3.017, 4.299, 18.982], [-6.284, 6.585, 19.035], [-6.664, 9.569, 20.311], [-0.092, 4.864, 20.26], [-3.391, 7.213, 20.194]]}}], "notes_on_the_results": {"notes": ["the relaxation of cell 1 stopped before it had settled, so those values aren't a fully relaxed interface's", "the search could add or remove atoms at the chemical potentials given, as if from a reservoir, and the interface energy includes what that gained; had the two crystals been their only source, with pure elements left over, the same cells would give 4.82 J/m², or less if those elements reacted in turn", "the learned potential has this contact's own cell up to 6% from r²SCAN's, so its choice of cells is less sure"]}, "run_times": ["structure search with the learned potential PET-MAD, 2 runs (207 to 228 atoms): 1,917 to 1,963 s each on 16 vCPUs (AMD EPYC).", "r²SCAN relaxation in our DFT code (228 atoms): 4,679 s on 16 vCPUs (Intel Xeon).", "r²SCAN single point in our DFT code (228 atoms): 1,491 s on 16 vCPUs (Intel Xeon).", "r²SCAN relaxation of the bulk contact, strained and unstrained, in our DFT code (8 atoms): 136 s on 4 vCPUs (AMD EPYC)."]}